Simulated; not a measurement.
{"formula": "SrCaAuP", "space_group": "F-43m", "property": "band gap", "method": {"name": "HSE06, without phonons or spin–orbit coupling, but for the values that name the coupling", "program": "dft", "known_error": "In our tests on 27 semiconductors to which it gave under 1 eV, HSE06 missed the measured gap by 0.2 eV on average."}, "notes": ["HSE06's band edges were sought on its k-mesh, at points where the ground state's bands lie at or near their edges, and where its own levels pointed to a narrower gap. So a place that symmetry doesn't fix is usually taken from those bands, and is only rough.", "The change that spin–orbit coupling makes to the gap is from HSE06 made self-consistent with it.", "In our tests on 16 gaps under 4 eV, HSE06 with the coupling was 0.2 eV narrower than measured on average, and it can be 1 eV narrower in an ionic crystal.", "Coordinates of k are in the reciprocal axes of the conventional cell."], "values": {"band_gap_eV": 0.79, "gap_type": "indirect", "valence_top_at": "L", "conduction_bottom_at": "near k = (0.42, 0.02, 0.02)", "least_direct_gap_eV": 0.99, "least_direct_gap_at": "L", "band_gap_with_spin_orbit_eV": 0.71, "gap_type_with_spin_orbit": "direct, or nearly so", "least_direct_gap_with_spin_orbit_eV": 0.71}, "structure": {"cell": {"a": 7.328}, "sites": [["Sr", "4a", 0, 0, 0], ["Ca", "4b", 0.5, 0.5, 0.5], ["Au", "4c", 0.25, 0.25, 0.25], ["P", "4d", 0.75, 0.75, 0.75]], "relaxed_in": "r²SCAN", "starting_structure": "a calculated one from the Alexandria database"}, "ground_state": {"method": "r²SCAN", "program": "dft", "energy_above_hull_meV_per_atom": 124, "band_gap_eV": 0.72, "band_gap_with_spin_orbit_eV": 0.63, "magnetic_order": "none"}, "run_times": {"this_property": ["HSE06 single point with band energies, 2 runs (4 atoms): 8 s (4×4×4 k-mesh, bands at 1 k-point) and 13 s (6×6×6 k-mesh, bands at 2 k-points) on 16 vCPUs (AMD EPYC).", "HSE06+SOC single point with band energies (4 atoms, 4×4×4 k-mesh, bands at 1 k-point): 22 s on 16 vCPUs (AMD EPYC).", "Together these used 11 vCPU-minutes."]}}